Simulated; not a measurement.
{"formula": "PbMnPuO6", "space_group": "P-31c", "property": "effective masses", "method": {"name": "r²SCAN without spin–orbit coupling or phonons, as the bare bands' conductivity masses, averaged over each edge's carriers at 300 K", "program": "The DFT code and BoltzTraP2 26.3.1"}, "notes": ["A carrier's mass is the harmonic mean over directions.", "The distance to the next band is the least at one k-point, among the states within 0.1 eV of the edge.", "The masses are averaged over magnetic domains.", "A density-of-states mass is that of one band with both spins which would hold as many carriers.", "The moments are held in their order, which a real crystal may have lost at 300 K. Another order, even of nearly the same energy, can halve or double a heavy mass.", "In reality an actinide's 5f bands are much changed by spin–orbit coupling and by correlation, which are left out, so the figures for any edge that is made of them are only a rough guide.", "Coordinates of k are in the reciprocal axes of the conventional cell.", "The remaining notes are on the crystal's structure and ground state.", "A partly filled 5f shell has several states in r²SCAN, and a calculation can end in one that is up to 0.1 eV per atom above the lowest, with another gap and another ranking of the magnetic orders.", "r²SCAN puts the filled 5f levels of plutonium too high and the empty ones too low, so the real gap may be much wider than r²SCAN's, as it was by 1.5 to 2 eV in our tests of three dioxides.", "r²SCAN can choose the wrong magnetic order, or give one to a crystal that really has none."], "caution": "Some of these results are doubtful; see the notes after them.", "structure": {"cell": {"a": 5.287, "c": 10.624}, "sites": [["Pb", "2b", 0, 0, 0], ["Mn", "2c", "1/3", "2/3", 0.25], ["Pu", "2d", "2/3", "1/3", 0.25], ["O", "12i", 0.0226, 0.3826, 0.1494]], "relaxed_in": "r²SCAN", "starting_structure": "a calculated one from the Alexandria database"}, "values": {"electron_mass_mₑ": 18, "electron_masses_by_direction_mₑ": {"in the ab plane": 20, "along c": 15}, "electron_density_of_states_mass_mₑ": 12, "effective_density_of_conduction_states_at_300_K_per_cm3": 1.1e+21, "conduction_bottom_at": "near k = (0.15, −0.08, 0.04)", "distance_to_the_next_conduction_band_of_its_spin_eV": 0.0, "distance_to_the_conduction_bottom_of_the_other_spin_eV": 0.67, "hole_mass_mₑ": 11, "hole_masses_by_direction_mₑ": {"in the ab plane": 12, "along c": 11}, "hole_density_of_states_mass_mₑ": 11, "effective_density_of_valence_states_at_300_K_per_cm3": 8.6e+20, "valence_top_at": "M", "distance_to_the_next_valence_band_of_its_spin_eV": 0.0, "distance_to_the_valence_top_of_the_other_spin_eV": 0.24}, "ground_state": {"method": "r²SCAN", "program": "dft", "energy_above_hull_meV_per_atom": 92, "magnetic_order": "ferromagnetic", "kind_of_order_is_decided_in_this_method": false}, "notes_on_the_results": {"notes": ["HSE06 puts the valence top at Γ, so the holes' masses may differ from these.", "The gap of these bands, 0.83 eV, is well under HSE06's, 1.93, so their edges may be other states than the real ones, or have other shapes.", "The remaining notes are on the crystal's structure and ground state.", "The ground state's moments on plutonium are the spins alone, without the orbital moments that spin–orbit coupling brings. The real moments on plutonium, and their order, may be quite different, or they may vanish.", "The magnetic order is undecided, since the lowest states are too close to rank with confidence.", "The gap depends on the order: in r²SCAN and on the same k-points, another state, with opposed spins and no net moment, has a gap that is 0.09 eV wider.", "A distortion to a lower symmetry strains the crystal by up to 0.5% and shifts atoms by up to 0.05 Å, which is averaged out in the structure that is given."], "on_the_method": {"known_error": "We have no test on magnets or on bands as narrow as its electrons' and holes', whose masses depend strongly on the functional, and whose real carriers often hop as small polarons."}}, "run_times": {"this_property": ["r²SCAN single point with band energies, 6 runs (18 atoms, 144 k-points, spin-polarised): from 90 s (bands at 70 k-points) to 3.3 min (bands at 320 k-points) on 16 vCPUs (Intel Xeon), summing to 12 min.", "BoltzTraP2, band interpolation and Boltzmann transport (18 atoms, 9 bands, 367 irreducible k-points): 8 s on 4 vCPUs (AMD EPYC).", "Together these used 3.2 vCPU-hours."]}}